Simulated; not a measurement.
{"material": "amorphous Zr₀.₆Si₀.₄O₁.₇₁N₀.₁₉ on 4H-SiC", "family": "amorphous insulators on GaN and silicon carbide", "design": {"channel": "4H-SiC", "host": "Zr", "guest": "Si", "share": 0.4, "nitrogen": 0.1}, "what": "one periodic stack of amorphous Zr₀.₆Si₀.₄O₁.₇₁N₀.₁₉ and 4H-SiC(0001), with two interfaces", "formula": "Zr21C120H24N8O70Si134", "method": "Quenched from the melt with the learned potential PET-MAD, and partly relaxed in r²SCAN with the channel's inner planes held. The barriers use this stack's line-up, HSE06 edges for the channel, and dielectric-dependent PBE0 edges for the vibrating glass. The channel is two mirrored halves, whose backs are capped with hydrogen and face each other across a gap.", "check_against_measurements": {"summary": "Barriers for holes were compared with 18 photoemission values from three groups, mostly of simple oxides on GaN. A change of insulator within one group's values was 0.63 eV off, against 1.03 eV for predicting no change, but among the metal oxides alone it was hardly better than predicting no change. Barriers for electrons failed the same check (1.6 eV off, no better than no change), and oxynitrides, the interface's own dipole and the other properties are unchecked.", "properties": {"barrier for holes": {"bar": "missed, with an error in a change of 0.63 eV, where 0.5 was allowed and predicting no change gives 1.03", "least_change_taken_as_resolved": "0.65 eV"}}, "failed": {"barrier for electrons": "an error in a change of 1.63 eV, against a bar of 0.50 and 1.60 for predicting no change"}}, "known_limit": "Against 12 measured cases on GaN and SiC, ten of this method's conduction edges were within about 0.8 eV, as often high as low. MgO's was about 3 eV too low, and that of an oxide of Al and Ti 1.5 eV too high. So a change in the barrier for electrons between insulators was no better than predicting none.", "caveats": ["By our own rule, a cell is partly crystallised if its cations' strongest Bragg peak is over half a perfect crystal's. Glassy ones have 0.15 to 0.4 of it, and some lie between.", "The hybrid's gaps of these glasses can miss those of real films by about 2 eV either way. Silica's is 9.9 eV against a measured 8.9 (Afanas'ev and Stesmans, 2000), and MgO's barriers on GaN are 2.3 eV for holes and 0.1 for electrons, against a measured 1.2 and 2.8 (Supardan and colleagues, 2019)."], "quench_ps": 13.8, "partly_crystallised": false, "strongest_bragg_peak_of_the_cations": 0.217, "barriers_ev": {"electrons": 0.932, "holes": 1.976}, "r2scan_gap_at_one_k_point_ev": 2.709, "largest_force_left_ev_angstrom": 0.094, "structure_from_learned_potential": {"lattice_angstrom": [[9.228, 5.328, 0.0], [-9.228, 5.328, 0.0], [0.0, 0.0, 44.154]], "sites_fractional": [["Si", 0.0004, 0.5056, 0.6216], ["Si", 0.1637, 0.8345, 0.6191], ["Si", 0.9982, 0.0038, 0.6208], ["Si", 0.164, 0.3327, 0.6207], ["Si", 0.3328, 0.6666, 0.6196], ["Si", 0.3318, 0.169, 0.6203], ["Si", 0.5004, 0.4988, 0.6215], ["Si", 0.6623, 0.8323, 0.6199], ["Si", 0.5003, 0.0008, 0.6213], ["Si", 0.661, 0.3274, 0.6215], ["Si", 0.8299, 0.6696, 0.6186], ["Si", 0.8317, 0.1689, 0.6234], ["C", 0.1659, 0.6677, 0.606], ["C", 0.3332, 0.001, 0.6072], ["C", 0.1648, 0.1673, 0.6059], ["C", 0.3323, 0.4985, 0.6073], ["C", 0.4984, 0.8345, 0.6061], ["C", 0.4996, 0.3336, 0.6061], ["C", 0.6628, 0.6671, 0.6052], ["C", 0.8299, 0.0011, 0.6073], ["C", 0.6664, 0.1655, 0.607], ["C", 0.8303, 0.4992, 0.6078], ["C", 0.9982, 0.8365, 0.606], ["C", 0.9978, 0.3363, 0.6076], ["Si", 0.1664, 0.6664, 0.5634], ["Si", 0.3337, 0.0004, 0.5639], ["Si", 0.1664, 0.1668, 0.5635], ["Si", 0.3331, 0.4992, 0.564], ["Si", 0.5001, 0.8339, 0.5634], ["Si", 0.5002, 0.3337, 0.5637], ["Si", 0.6656, 0.6666, 0.5631], ["Si", 0.8326, 0.0004, 0.5641], ["Si", 0.667, 0.1663, 0.5641], ["Si", 0.8325, 0.4992, 0.5641], ["Si", 0.9996, 0.8345, 0.5633], ["Si", 0.9992, 0.3339, 0.5643], ["C", 0.1667, 0.5, 0.5495], ["C", 0.3333, 0.8333, 0.5495], ["C", 0.1667, 1.0, 0.5495], ["C", 0.3333, 0.3333, 0.5495], ["C", 0.5, 0.6667, 0.5495], ["C", 0.5, 0.1667, 0.5495], ["C", 0.6667, 0.5, 0.5495], ["C", 0.8333, 0.8333, 0.5495], ["C", 0.6667, 1.0, 0.5495], ["C", 0.8333, 0.3333, 0.5495], ["C", 0.0, 0.6667, 0.5495], ["C", 0.0, 0.1667, 0.5495], ["Si", 0.1667, 0.5, 0.5066], ["Si", 0.3333, 0.8333, 0.5066], ["Si", 0.1667, 1.0, 0.5066], ["Si", 0.3333, 0.3333, 0.5066], ["Si", 0.5, 0.6667, 0.5066], ["Si", 0.5, 0.1667, 0.5066], ["Si", 0.6667, 0.5, 0.5066], ["Si", 0.8333, 0.8333, 0.5066], ["Si", 0.6667, 1.0, 0.5066], ["Si", 0.8333, 0.3333, 0.5066], ["Si", 0.0, 0.6667, 0.5066], ["Si", 0.0, 0.1667, 0.5066], ["C", 0.1667, 0.6667, 0.4923], ["C", 0.3333, 0.0, 0.4923], ["C", 0.1667, 0.1667, 0.4923], ["C", 0.3333, 0.5, 0.4923], ["C", 0.5, 0.8333, 0.4923], ["C", 0.5, 0.3333, 0.4923], ["C", 0.6667, 0.6667, 0.4923], ["C", 0.8333, 0.0, 0.4923], ["C", 0.6667, 0.1667, 0.4923], ["C", 0.8333, 0.5, 0.4923], ["C", 0.0, 0.8333, 0.4923], ["C", 0.0, 0.3333, 0.4923], ["Si", 0.1667, 0.6667, 0.4496], ["Si", 0.3333, 0.0, 0.4496], ["Si", 0.1667, 0.1667, 0.4496], ["Si", 0.3333, 0.5, 0.4496], ["Si", 0.5, 0.8333, 0.4496], ["Si", 0.5, 0.3333, 0.4496], ["Si", 0.6667, 0.6667, 0.4496], ["Si", 0.8333, 0.0, 0.4496], ["Si", 0.6667, 0.1667, 0.4496], ["Si", 0.8333, 0.5, 0.4496], ["Si", 0.0, 0.8333, 0.4496], ["Si", 0.0, 0.3333, 0.4496], ["C", 1.0, 0.5, 0.4354], ["C", 0.1667, 0.8333, 0.4354], ["C", 0.0, 0.0, 0.4354], ["C", 0.1667, 0.3333, 0.4354], ["C", 0.3333, 0.6667, 0.4354], ["C", 0.3333, 0.1667, 0.4354], ["C", 0.5, 0.5, 0.4354], ["C", 0.6667, 0.8333, 0.4354], ["C", 0.5, 1.0, 0.4354], ["C", 0.6667, 0.3333, 0.4354], ["C", 0.8333, 0.6667, 0.4354], ["C", 0.8333, 0.1667, 0.4354], ["Si", 1.0, 0.5, 0.3926], ["Si", 0.1667, 0.8333, 0.3926], ["Si", 0.0, 0.0, 0.3926], ["Si", 0.1667, 0.3333, 0.3926], ["Si", 0.3333, 0.6667, 0.3926], ["Si", 0.3333, 0.1667, 0.3926], ["Si", 0.5, 0.5, 0.3926], ["Si", 0.6667, 0.8333, 0.3926], ["Si", 0.5, 1.0, 0.3926], ["Si", 0.6667, 0.3333, 0.3926], ["Si", 0.8333, 0.6667, 0.3926], ["Si", 0.8333, 0.1667, 0.3926], ["C", 0.1667, 0.6667, 0.3783], ["C", 0.3333, 0.0, 0.3783], ["C", 0.1667, 0.1667, 0.3783], ["C", 0.3333, 0.5, 0.3783], ["C", 0.5, 0.8333, 0.3783], ["C", 0.5, 0.3333, 0.3783], ["C", 0.6667, 0.6667, 0.3783], ["C", 0.8333, 0.0, 0.3783], ["C", 0.6667, 0.1667, 0.3783], ["C", 0.8333, 0.5, 0.3783], ["C", 0.0, 0.8333, 0.3783], ["C", 0.0, 0.3333, 0.3783], ["H", 0.1667, 0.6667, 0.354], ["H", 0.3333, 0.0, 0.354], ["H", 0.1667, 0.1667, 0.354], ["H", 0.3333, 0.5, 0.354], ["H", 0.5, 0.8333, 0.354], ["H", 0.5, 0.3333, 0.354], ["H", 0.6667, 0.6667, 0.354], ["H", 0.8333, 0.0, 0.354], ["H", 0.6667, 0.1667, 0.354], ["H", 0.8333, 0.5, 0.354], ["H", 0.0, 0.8333, 0.354], ["H", 0.0, 0.3333, 0.354], ["Si", 0.9981, 0.4947, 0.9995], ["Si", 0.1646, 0.8351, 0.9989], ["Si", 0.0008, 0.0119, 0.0017], ["Si", 0.1711, 0.3334, 0.9992], ["Si", 0.3319, 0.6683, 0.9997], ["Si", 0.3362, 0.1695, 0.9996], ["Si", 0.5025, 0.5013, 0.9988], ["Si", 0.6713, 0.8323, 0.9967], ["Si", 0.4951, 0.9945, 0.9991], ["Si", 0.667, 0.3313, 0.0018], ["Si", 0.8402, 0.67, 0.9984], ["Si", 0.8313, 0.1674, 0.0026], ["C", 0.1626, 0.6659, 0.0138], ["C", 0.3323, 0.9998, 0.0138], ["C", 0.1722, 0.1708, 0.0152], ["C", 0.3358, 0.502, 0.0134], ["C", 0.5031, 0.8327, 0.0132], ["C", 0.5022, 0.3353, 0.014], ["C", 0.6705, 0.6666, 0.0125], ["C", 0.8293, 0.9994, 0.0149], ["C", 0.6617, 0.1633, 0.0148], ["C", 0.8344, 0.5004, 0.014], ["C", 0.0008, 0.8392, 0.0131], ["C", 0.0031, 0.3324, 0.0145], ["Si", 0.1657, 0.6665, 0.0566], ["Si", 0.3329, 0.9997, 0.0567], ["Si", 0.1679, 0.1677, 0.0573], ["Si", 0.3339, 0.5005, 0.0565], ["Si", 0.5011, 0.8333, 0.0563], ["Si", 0.5002, 0.3338, 0.057], ["Si", 0.6673, 0.6669, 0.0561], ["Si", 0.8318, 0.9992, 0.0572], ["Si", 0.6649, 0.1653, 0.0574], ["Si", 0.8337, 0.5006, 0.0569], ["Si", 0.0003, 0.8343, 0.0566], ["Si", 0.0014, 0.3336, 0.0571], ["C", 0.1667, 0.5, 0.0712], ["C", 0.3333, 0.8333, 0.0712], ["C", 0.1667, 1.0, 0.0712], ["C", 0.3333, 0.3333, 0.0712], ["C", 0.5, 0.6667, 0.0712], ["C", 0.5, 0.1667, 0.0712], ["C", 0.6667, 0.5, 0.0712], ["C", 0.8333, 0.8333, 0.0712], ["C", 0.6667, 1.0, 0.0712], ["C", 0.8333, 0.3333, 0.0712], ["C", 0.0, 0.6667, 0.0712], ["C", 0.0, 0.1667, 0.0712], ["Si", 0.1667, 0.5, 0.114], ["Si", 0.3333, 0.8333, 0.114], ["Si", 0.1667, 1.0, 0.114], ["Si", 0.3333, 0.3333, 0.114], ["Si", 0.5, 0.6667, 0.114], ["Si", 0.5, 0.1667, 0.114], ["Si", 0.6667, 0.5, 0.114], ["Si", 0.8333, 0.8333, 0.114], ["Si", 0.6667, 1.0, 0.114], ["Si", 0.8333, 0.3333, 0.114], ["Si", 0.0, 0.6667, 0.114], ["Si", 0.0, 0.1667, 0.114], ["C", 0.1667, 0.6667, 0.1283], ["C", 0.3333, 0.0, 0.1283], ["C", 0.1667, 0.1667, 0.1283], ["C", 0.3333, 0.5, 0.1283], ["C", 0.5, 0.8333, 0.1283], ["C", 0.5, 0.3333, 0.1283], ["C", 0.6667, 0.6667, 0.1283], ["C", 0.8333, 0.0, 0.1283], ["C", 0.6667, 0.1667, 0.1283], ["C", 0.8333, 0.5, 0.1283], ["C", 0.0, 0.8333, 0.1283], ["C", 0.0, 0.3333, 0.1283], ["Si", 0.1667, 0.6667, 0.1711], ["Si", 0.3333, 0.0, 0.1711], ["Si", 0.1667, 0.1667, 0.1711], ["Si", 0.3333, 0.5, 0.1711], ["Si", 0.5, 0.8333, 0.1711], ["Si", 0.5, 0.3333, 0.1711], ["Si", 0.6667, 0.6667, 0.1711], ["Si", 0.8333, 0.0, 0.1711], ["Si", 0.6667, 0.1667, 0.1711], ["Si", 0.8333, 0.5, 0.1711], ["Si", 0.0, 0.8333, 0.1711], ["Si", 0.0, 0.3333, 0.1711], ["C", 1.0, 0.5, 0.1852], ["C", 0.1667, 0.8333, 0.1852], ["C", 0.0, 0.0, 0.1852], ["C", 0.1667, 0.3333, 0.1852], ["C", 0.3333, 0.6667, 0.1852], ["C", 0.3333, 0.1667, 0.1852], ["C", 0.5, 0.5, 0.1852], ["C", 0.6667, 0.8333, 0.1852], ["C", 0.5, 1.0, 0.1852], ["C", 0.6667, 0.3333, 0.1852], ["C", 0.8333, 0.6667, 0.1852], ["C", 0.8333, 0.1667, 0.1852], ["Si", 1.0, 0.5, 0.2281], ["Si", 0.1667, 0.8333, 0.2281], ["Si", 0.0, 0.0, 0.2281], ["Si", 0.1667, 0.3333, 0.2281], ["Si", 0.3333, 0.6667, 0.2281], ["Si", 0.3333, 0.1667, 0.2281], ["Si", 0.5, 0.5, 0.2281], ["Si", 0.6667, 0.8333, 0.2281], ["Si", 0.5, 1.0, 0.2281], ["Si", 0.6667, 0.3333, 0.2281], ["Si", 0.8333, 0.6667, 0.2281], ["Si", 0.8333, 0.1667, 0.2281], ["C", 0.1667, 0.6667, 0.2424], ["C", 0.3333, 0.0, 0.2424], ["C", 0.1667, 0.1667, 0.2424], ["C", 0.3333, 0.5, 0.2424], ["C", 0.5, 0.8333, 0.2424], ["C", 0.5, 0.3333, 0.2424], ["C", 0.6667, 0.6667, 0.2424], ["C", 0.8333, 0.0, 0.2424], ["C", 0.6667, 0.1667, 0.2424], ["C", 0.8333, 0.5, 0.2424], ["C", 0.0, 0.8333, 0.2424], ["C", 0.0, 0.3333, 0.2424], ["H", 0.1667, 0.6667, 0.2666], ["H", 0.3333, 0.0, 0.2666], ["H", 0.1667, 0.1667, 0.2666], ["H", 0.3333, 0.5, 0.2666], ["H", 0.5, 0.8333, 0.2666], ["H", 0.5, 0.3333, 0.2666], ["H", 0.6667, 0.6667, 0.2666], ["H", 0.8333, 0.0, 0.2666], ["H", 0.6667, 0.1667, 0.2666], ["H", 0.8333, 0.5, 0.2666], ["H", 0.0, 0.8333, 0.2666], ["H", 0.0, 0.3333, 0.2666], ["N", 0.9741, 0.6865, 0.7095], ["O", 0.5689, 0.2425, 0.7705], ["O", 0.2199, 0.7416, 0.7026], ["O", 0.0367, 0.2785, 0.8139], ["O", 0.6777, 0.3242, 0.9637], ["O", 0.0158, 0.697, 0.9068], ["Zr", 0.5908, 0.3689, 0.8108], ["O", 0.0522, 0.6574, 0.8351], ["O", 0.6426, 0.2961, 0.6582], ["O", 0.7052, 0.0941, 0.7852], ["O", 0.7326, 0.4347, 0.8502], ["O", 0.4768, 0.6824, 0.782], ["Zr", 0.8523, 0.0444, 0.932], ["O", 0.1547, 0.1739, 0.7628], ["O", 0.1923, 0.4197, 0.7393], ["Si", 0.1265, 0.7674, 0.7322], ["Zr", 0.4458, 0.8225, 0.6876], ["O", 0.2585, 0.0643, 0.7985], ["Si", 0.6514, 0.7537, 0.9243], ["Si", 0.8054, 0.7166, 0.7816], ["O", 0.509, 0.9948, 0.659], ["O", 0.1329, 0.6712, 0.7594], ["O", 0.1628, 0.5221, 0.9056], ["Zr", 0.5978, 0.417, 0.9294], ["O", 0.5531, 0.2844, 0.8953], ["Si", 0.6706, 0.6696, 0.6705], ["O", 0.0103, 0.5373, 0.6592], ["Zr", 0.6056, 0.8761, 0.7565], ["Zr", 0.4818, 0.3162, 0.6871], ["N", 0.6989, 0.8406, 0.9583], ["N", 0.1664, 0.833, 0.959], ["O", 0.339, 0.1829, 0.6568], ["O", 0.9852, 0.4137, 0.8613], ["Zr", 0.0073, 0.2158, 0.8605], ["O", 0.4659, 0.9718, 0.9619], ["Zr", 0.0068, 0.4632, 0.8172], ["O", 0.9713, 0.4619, 0.9626], ["O", 0.6271, 0.9798, 0.7139], ["Zr", 0.0884, 0.8859, 0.827], ["N", 0.5343, 0.5707, 0.8545], ["O", 0.037, 0.1768, 0.7086], ["O", 0.4526, 0.9176, 0.7806], ["Zr", 0.2961, 0.5127, 0.9324], ["O", 0.2497, 0.8976, 0.8546], ["Si", 0.8303, 0.3335, 0.9444], ["O", 0.2101, 0.9382, 0.7381], ["Zr", 0.5253, 0.8626, 0.8823], ["O", 0.83, 0.2268, 0.9161], ["Zr", 0.3422, 0.1303, 0.7555], ["O", 0.8205, 0.181, 0.9657], ["Si", 0.073, 0.6862, 0.6787], ["O", 0.5587, 0.0627, 0.8843], ["O", 0.2199, 0.5494, 0.8031], ["O", 0.6457, 0.8054, 0.6583], ["Zr", 0.211, 0.2355, 0.8089], ["O", 0.8686, 0.6741, 0.9612], ["O", 0.7133, 0.6007, 0.809], ["Si", 0.001, 0.1715, 0.6727], ["O", 0.3332, 0.8296, 0.9098], ["O", 0.5057, 0.4973, 0.9614], ["Zr", 0.7442, 0.2779, 0.8787], ["O", 0.9758, 0.8079, 0.7887], ["O", 0.4123, 0.2799, 0.8472], ["O", 0.5585, 0.8865, 0.832], ["O", 0.4924, 0.155, 0.7121], ["O", 0.0052, 0.0623, 0.9667], ["Zr", 0.7491, 0.6295, 0.8626], ["Si", 0.3218, 0.8285, 0.9467], ["O", 0.3402, 0.6954, 0.8602], ["O", 0.9976, 0.0274, 0.6577], ["O", 0.9052, 0.8112, 0.8509], ["O", 0.8042, 0.1456, 0.8568], ["O", 0.7911, 0.2609, 0.7357], ["O", 0.342, 0.1835, 0.9627], ["O", 0.256, 0.3928, 0.849], ["Si", 0.3983, 0.408, 0.8673], ["O", 0.8151, 0.3785, 0.7928], ["Si", 0.7267, 0.2463, 0.7688], ["O", 0.7798, 0.6027, 0.7547], ["Si", 0.0071, 0.7766, 0.9376], ["N", 0.5248, 0.5092, 0.6604], ["O", 0.6931, 0.4401, 0.7061], ["Zr", 0.282, 0.6081, 0.7592], ["N", 0.7227, 0.8987, 0.8995], ["O", 0.4178, 0.3624, 0.7913], ["O", 0.3401, 0.6759, 0.6564], ["O", 0.2654, 0.0729, 0.9018], ["Si", 0.5574, 0.0092, 0.8093], ["Si", 0.7913, 0.6019, 0.7185], ["O", 0.8198, 0.685, 0.6554], ["O", 0.6928, 0.6273, 0.9113], ["Zr", 0.3951, 0.0951, 0.8698], ["Zr", 0.6868, 0.1844, 0.6955], ["O", 0.3247, 0.273, 0.721], ["O", 0.5462, 0.1391, 0.8267], ["N", 0.3184, 0.6774, 0.9616], ["N", 0.8457, 0.1749, 0.663], ["O", 0.9942, 0.914, 0.9259], ["O", 0.7969, 0.4279, 0.9173], ["O", 0.754, 0.8302, 0.7702], ["O", 0.4825, 0.6839, 0.9134], ["O", 0.1451, 0.824, 0.656], ["Zr", 0.418, 0.6356, 0.8263], ["Zr", 0.1745, 0.1265, 0.9323], ["O", 0.4425, 0.7262, 0.7277], ["O", 0.3763, 0.3865, 0.9043], ["O", 0.7117, 0.693, 0.7061], ["O", 0.1448, 0.3135, 0.6577], ["Zr", 0.148, 0.6695, 0.8789], ["Si", 0.1709, 0.2629, 0.7318], ["O", 0.1861, 0.3384, 0.9618], ["O", 0.0442, 0.1736, 0.9054], ["O", 0.0958, 0.0879, 0.8411]]}, "structure_after_r2scan": {"lattice_angstrom": [[9.228, 5.328, 0.0], [-9.228, 5.328, 0.0], [0.0, 0.0, 44.154]], "sites_fractional": [["Si", 0.0009, 0.5048, 0.6215], ["Si", 0.1633, 0.8332, 0.6193], ["Si", 0.9987, 0.0027, 0.6207], ["Si", 0.1641, 0.3318, 0.6207], ["Si", 0.3323, 0.6654, 0.6197], ["Si", 0.3318, 0.1681, 0.6205], ["Si", 0.5008, 0.4981, 0.6216], ["Si", 0.6626, 0.8312, 0.6198], ["Si", 0.5, 0.9993, 0.6215], ["Si", 0.6618, 0.3264, 0.6217], ["Si", 0.8309, 0.6692, 0.6187], ["Si", 0.8324, 0.168, 0.6236], ["C", 0.1662, 0.6673, 0.606], ["C", 0.3329, 0.9999, 0.6075], ["C", 0.1653, 0.1666, 0.6059], ["C", 0.3324, 0.4978, 0.6074], ["C", 0.4985, 0.8334, 0.6063], ["C", 0.5, 0.3327, 0.6063], ["C", 0.6635, 0.6664, 0.6053], ["C", 0.8301, 0.9998, 0.6074], ["C", 0.6665, 0.1645, 0.6072], ["C", 0.8306, 0.4987, 0.608], ["C", 0.9987, 0.8359, 0.606], ["C", 0.9983, 0.3358, 0.6076], ["Si", 0.1665, 0.6663, 0.5634], ["Si", 0.3336, 0.0001, 0.564], ["Si", 0.1665, 0.1666, 0.5636], ["Si", 0.3331, 0.499, 0.564], ["Si", 0.5001, 0.8338, 0.5635], ["Si", 0.5002, 0.3335, 0.5638], ["Si", 0.6657, 0.6664, 0.5632], ["Si", 0.8325, 0.0001, 0.5641], ["Si", 0.667, 0.166, 0.5642], ["Si", 0.8324, 0.499, 0.5642], ["Si", 0.9998, 0.8344, 0.5634], ["Si", 0.9992, 0.3338, 0.5643], ["C", 0.1667, 0.5, 0.5495], ["C", 0.3333, 0.8333, 0.5495], ["C", 0.1667, 1.0, 0.5495], ["C", 0.3333, 0.3333, 0.5495], ["C", 0.5, 0.6667, 0.5495], ["C", 0.5, 0.1667, 0.5495], ["C", 0.6667, 0.5, 0.5495], ["C", 0.8333, 0.8333, 0.5495], ["C", 0.6667, 1.0, 0.5495], ["C", 0.8333, 0.3333, 0.5495], ["C", 0.0, 0.6667, 0.5495], ["C", 0.0, 0.1667, 0.5495], ["Si", 0.1667, 0.5, 0.5066], ["Si", 0.3333, 0.8333, 0.5066], ["Si", 0.1667, 1.0, 0.5066], ["Si", 0.3333, 0.3333, 0.5066], ["Si", 0.5, 0.6667, 0.5066], ["Si", 0.5, 0.1667, 0.5066], ["Si", 0.6667, 0.5, 0.5066], ["Si", 0.8333, 0.8333, 0.5066], ["Si", 0.6667, 1.0, 0.5066], ["Si", 0.8333, 0.3333, 0.5066], ["Si", 0.0, 0.6667, 0.5066], ["Si", 0.0, 0.1667, 0.5066], ["C", 0.1667, 0.6667, 0.4923], ["C", 0.3333, 0.0, 0.4923], ["C", 0.1667, 0.1667, 0.4923], ["C", 0.3333, 0.5, 0.4923], ["C", 0.5, 0.8333, 0.4923], ["C", 0.5, 0.3333, 0.4923], ["C", 0.6667, 0.6667, 0.4923], ["C", 0.8333, 0.0, 0.4923], ["C", 0.6667, 0.1667, 0.4923], ["C", 0.8333, 0.5, 0.4923], ["C", 0.0, 0.8333, 0.4923], ["C", 0.0, 0.3333, 0.4923], ["Si", 0.1667, 0.6667, 0.4496], ["Si", 0.3333, 0.0, 0.4496], ["Si", 0.1667, 0.1667, 0.4496], ["Si", 0.3333, 0.5, 0.4496], ["Si", 0.5, 0.8333, 0.4496], ["Si", 0.5, 0.3333, 0.4496], ["Si", 0.6667, 0.6667, 0.4496], ["Si", 0.8333, 0.0, 0.4496], ["Si", 0.6667, 0.1667, 0.4496], ["Si", 0.8333, 0.5, 0.4496], ["Si", 0.0, 0.8333, 0.4496], ["Si", 0.0, 0.3333, 0.4496], ["C", 1.0, 0.5, 0.4354], ["C", 0.1667, 0.8333, 0.4354], ["C", 0.0, 0.0, 0.4354], ["C", 0.1667, 0.3333, 0.4354], ["C", 0.3333, 0.6667, 0.4354], ["C", 0.3333, 0.1667, 0.4354], ["C", 0.5, 0.5, 0.4354], ["C", 0.6667, 0.8333, 0.4354], ["C", 0.5, 1.0, 0.4354], ["C", 0.6667, 0.3333, 0.4354], ["C", 0.8333, 0.6667, 0.4354], ["C", 0.8333, 0.1667, 0.4354], ["Si", 1.0, 0.5, 0.3926], ["Si", 0.1667, 0.8333, 0.3926], ["Si", 0.0, 0.0, 0.3926], ["Si", 0.1667, 0.3333, 0.3926], ["Si", 0.3333, 0.6667, 0.3926], ["Si", 0.3333, 0.1667, 0.3926], ["Si", 0.5, 0.5, 0.3926], ["Si", 0.6667, 0.8333, 0.3926], ["Si", 0.5, 1.0, 0.3926], ["Si", 0.6667, 0.3333, 0.3926], ["Si", 0.8333, 0.6667, 0.3926], ["Si", 0.8333, 0.1667, 0.3926], ["C", 0.1667, 0.6667, 0.3783], ["C", 0.3333, 0.0, 0.3783], ["C", 0.1667, 0.1667, 0.3783], ["C", 0.3333, 0.5, 0.3783], ["C", 0.5, 0.8333, 0.3783], ["C", 0.5, 0.3333, 0.3783], ["C", 0.6667, 0.6667, 0.3783], ["C", 0.8333, 0.0, 0.3783], ["C", 0.6667, 0.1667, 0.3783], ["C", 0.8333, 0.5, 0.3783], ["C", 0.0, 0.8333, 0.3783], ["C", 0.0, 0.3333, 0.3783], ["H", 0.1667, 0.6667, 0.354], ["H", 0.3333, 0.0, 0.354], ["H", 0.1667, 0.1667, 0.354], ["H", 0.3333, 0.5, 0.354], ["H", 0.5, 0.8333, 0.354], ["H", 0.5, 0.3333, 0.354], ["H", 0.6667, 0.6667, 0.354], ["H", 0.8333, 0.0, 0.354], ["H", 0.6667, 0.1667, 0.354], ["H", 0.8333, 0.5, 0.354], ["H", 0.0, 0.8333, 0.354], ["H", 0.0, 0.3333, 0.354], ["Si", 0.9979, 0.4931, 0.9998], ["Si", 0.1655, 0.8337, 0.9988], ["Si", 0.0013, 0.0098, 0.0016], ["Si", 0.1708, 0.3322, 0.9995], ["Si", 0.3324, 0.6674, 0.9997], ["Si", 0.337, 0.1685, 0.9997], ["Si", 0.5032, 0.5004, 0.999], ["Si", 0.6717, 0.831, 0.9969], ["Si", 0.4956, 0.9935, 0.9992], ["Si", 0.6677, 0.3301, 0.0021], ["Si", 0.8415, 0.6686, 0.9985], ["Si", 0.8316, 0.1658, 0.0027], ["C", 0.1629, 0.6647, 0.0137], ["C", 0.3329, 0.999, 0.0137], ["C", 0.1722, 0.1692, 0.0151], ["C", 0.3361, 0.5012, 0.0134], ["C", 0.5035, 0.8319, 0.0133], ["C", 0.5028, 0.3342, 0.014], ["C", 0.6714, 0.6656, 0.0125], ["C", 0.8305, 0.9986, 0.0148], ["C", 0.6623, 0.1619, 0.0148], ["C", 0.8348, 0.4994, 0.0141], ["C", 0.0016, 0.8381, 0.0131], ["C", 0.003, 0.3312, 0.0146], ["Si", 0.1655, 0.6661, 0.0566], ["Si", 0.3329, 0.9995, 0.0566], ["Si", 0.168, 0.1673, 0.0573], ["Si", 0.3339, 0.5004, 0.0565], ["Si", 0.5012, 0.8331, 0.0563], ["Si", 0.5003, 0.3336, 0.057], ["Si", 0.6675, 0.6666, 0.0561], ["Si", 0.832, 0.999, 0.0572], ["Si", 0.6648, 0.1648, 0.0574], ["Si", 0.8337, 0.5004, 0.0569], ["Si", 0.0005, 0.8342, 0.0565], ["Si", 0.0013, 0.3333, 0.0572], ["C", 0.1667, 0.5, 0.0712], ["C", 0.3333, 0.8333, 0.0712], ["C", 0.1667, 1.0, 0.0712], ["C", 0.3333, 0.3333, 0.0712], ["C", 0.5, 0.6667, 0.0712], ["C", 0.5, 0.1667, 0.0712], ["C", 0.6667, 0.5, 0.0712], ["C", 0.8333, 0.8333, 0.0712], ["C", 0.6667, 1.0, 0.0712], ["C", 0.8333, 0.3333, 0.0712], ["C", 0.0, 0.6667, 0.0712], ["C", 0.0, 0.1667, 0.0712], ["Si", 0.1667, 0.5, 0.114], ["Si", 0.3333, 0.8333, 0.114], ["Si", 0.1667, 1.0, 0.114], ["Si", 0.3333, 0.3333, 0.114], ["Si", 0.5, 0.6667, 0.114], ["Si", 0.5, 0.1667, 0.114], ["Si", 0.6667, 0.5, 0.114], ["Si", 0.8333, 0.8333, 0.114], ["Si", 0.6667, 1.0, 0.114], ["Si", 0.8333, 0.3333, 0.114], ["Si", 0.0, 0.6667, 0.114], ["Si", 0.0, 0.1667, 0.114], ["C", 0.1667, 0.6667, 0.1283], ["C", 0.3333, 0.0, 0.1283], ["C", 0.1667, 0.1667, 0.1283], ["C", 0.3333, 0.5, 0.1283], ["C", 0.5, 0.8333, 0.1283], ["C", 0.5, 0.3333, 0.1283], ["C", 0.6667, 0.6667, 0.1283], ["C", 0.8333, 0.0, 0.1283], ["C", 0.6667, 0.1667, 0.1283], ["C", 0.8333, 0.5, 0.1283], ["C", 0.0, 0.8333, 0.1283], ["C", 0.0, 0.3333, 0.1283], ["Si", 0.1667, 0.6667, 0.1711], ["Si", 0.3333, 0.0, 0.1711], ["Si", 0.1667, 0.1667, 0.1711], ["Si", 0.3333, 0.5, 0.1711], ["Si", 0.5, 0.8333, 0.1711], ["Si", 0.5, 0.3333, 0.1711], ["Si", 0.6667, 0.6667, 0.1711], ["Si", 0.8333, 0.0, 0.1711], ["Si", 0.6667, 0.1667, 0.1711], ["Si", 0.8333, 0.5, 0.1711], ["Si", 0.0, 0.8333, 0.1711], ["Si", 0.0, 0.3333, 0.1711], ["C", 1.0, 0.5, 0.1852], ["C", 0.1667, 0.8333, 0.1852], ["C", 0.0, 0.0, 0.1852], ["C", 0.1667, 0.3333, 0.1852], ["C", 0.3333, 0.6667, 0.1852], ["C", 0.3333, 0.1667, 0.1852], ["C", 0.5, 0.5, 0.1852], ["C", 0.6667, 0.8333, 0.1852], ["C", 0.5, 1.0, 0.1852], ["C", 0.6667, 0.3333, 0.1852], ["C", 0.8333, 0.6667, 0.1852], ["C", 0.8333, 0.1667, 0.1852], ["Si", 1.0, 0.5, 0.2281], ["Si", 0.1667, 0.8333, 0.2281], ["Si", 0.0, 0.0, 0.2281], ["Si", 0.1667, 0.3333, 0.2281], ["Si", 0.3333, 0.6667, 0.2281], ["Si", 0.3333, 0.1667, 0.2281], ["Si", 0.5, 0.5, 0.2281], ["Si", 0.6667, 0.8333, 0.2281], ["Si", 0.5, 1.0, 0.2281], ["Si", 0.6667, 0.3333, 0.2281], ["Si", 0.8333, 0.6667, 0.2281], ["Si", 0.8333, 0.1667, 0.2281], ["C", 0.1667, 0.6667, 0.2424], ["C", 0.3333, 0.0, 0.2424], ["C", 0.1667, 0.1667, 0.2424], ["C", 0.3333, 0.5, 0.2424], ["C", 0.5, 0.8333, 0.2424], ["C", 0.5, 0.3333, 0.2424], ["C", 0.6667, 0.6667, 0.2424], ["C", 0.8333, 0.0, 0.2424], ["C", 0.6667, 0.1667, 0.2424], ["C", 0.8333, 0.5, 0.2424], ["C", 0.0, 0.8333, 0.2424], ["C", 0.0, 0.3333, 0.2424], ["H", 0.1667, 0.6667, 0.2666], ["H", 0.3333, 0.0, 0.2666], ["H", 0.1667, 0.1667, 0.2666], ["H", 0.3333, 0.5, 0.2666], ["H", 0.5, 0.8333, 0.2666], ["H", 0.5, 0.3333, 0.2666], ["H", 0.6667, 0.6667, 0.2666], ["H", 0.8333, 0.0, 0.2666], ["H", 0.6667, 0.1667, 0.2666], ["H", 0.8333, 0.5, 0.2666], ["H", 0.0, 0.8333, 0.2666], ["H", 0.0, 0.3333, 0.2666], ["N", 0.9734, 0.6818, 0.7094], ["O", 0.5662, 0.2538, 0.7726], ["O", 0.2196, 0.7372, 0.7025], ["O", 0.0377, 0.274, 0.8145], ["O", 0.6784, 0.3203, 0.9639], ["O", 0.0186, 0.6911, 0.9064], ["Zr", 0.5872, 0.3786, 0.814], ["O", 0.0565, 0.6538, 0.8352], ["O", 0.6447, 0.2953, 0.6586], ["O", 0.7036, 0.0993, 0.7856], ["O", 0.7352, 0.4346, 0.8511], ["O", 0.4796, 0.6875, 0.7822], ["Zr", 0.8534, 0.0392, 0.9319], ["O", 0.1646, 0.1788, 0.7624], ["O", 0.1986, 0.4216, 0.7378], ["Si", 0.1254, 0.7604, 0.7321], ["Zr", 0.4499, 0.8183, 0.6873], ["O", 0.2704, 0.0751, 0.7979], ["Si", 0.6513, 0.7469, 0.9249], ["Si", 0.8091, 0.721, 0.7823], ["O", 0.5093, 0.9917, 0.6593], ["O", 0.133, 0.6663, 0.7596], ["O", 0.1664, 0.5165, 0.9056], ["Zr", 0.5929, 0.4063, 0.9305], ["O", 0.5545, 0.278, 0.8959], ["Si", 0.6727, 0.6692, 0.6706], ["O", 0.0116, 0.5346, 0.6592], ["Zr", 0.6084, 0.8801, 0.7575], ["Zr", 0.4846, 0.3156, 0.6866], ["N", 0.6992, 0.8382, 0.9584], ["N", 0.1694, 0.8322, 0.9586], ["O", 0.3396, 0.182, 0.6569], ["O", 0.987, 0.4112, 0.8613], ["Zr", 0.0116, 0.2135, 0.861], ["O", 0.4671, 0.9702, 0.9619], ["Zr", 0.0098, 0.461, 0.8172], ["O", 0.972, 0.4592, 0.9629], ["O", 0.6303, 0.9795, 0.7141], ["Zr", 0.0915, 0.8859, 0.8278], ["N", 0.5388, 0.5555, 0.8562], ["O", 0.0398, 0.175, 0.7086], ["O", 0.4531, 0.9223, 0.7811], ["Zr", 0.2977, 0.5093, 0.9334], ["O", 0.2553, 0.8938, 0.8539], ["Si", 0.832, 0.3304, 0.9446], ["O", 0.2075, 0.9311, 0.7383], ["Zr", 0.5299, 0.8559, 0.8809], ["O", 0.8365, 0.2267, 0.9161], ["Zr", 0.3435, 0.1228, 0.7541], ["O", 0.8199, 0.1765, 0.9656], ["Si", 0.0735, 0.6829, 0.6787], ["O", 0.5641, 0.0562, 0.8854], ["O", 0.2227, 0.54, 0.8027], ["O", 0.6443, 0.8032, 0.6585], ["Zr", 0.2118, 0.2353, 0.8089], ["O", 0.8736, 0.6719, 0.9614], ["O", 0.7168, 0.6075, 0.8099], ["Si", 0.0024, 0.1698, 0.6727], ["O", 0.3366, 0.8246, 0.9093], ["O", 0.5054, 0.4961, 0.9615], ["Zr", 0.747, 0.2739, 0.879], ["O", 0.9798, 0.8121, 0.7896], ["O", 0.4103, 0.2695, 0.8491], ["O", 0.5641, 0.8894, 0.832], ["O", 0.4936, 0.153, 0.7127], ["O", 0.0064, 0.0567, 0.9662], ["Zr", 0.7567, 0.6277, 0.8654], ["Si", 0.3247, 0.8269, 0.9463], ["O", 0.3458, 0.6836, 0.8589], ["O", 0.9982, 0.0257, 0.6577], ["O", 0.912, 0.8081, 0.8524], ["O", 0.8087, 0.1418, 0.8578], ["O", 0.7838, 0.2623, 0.7364], ["O", 0.3449, 0.1833, 0.9627], ["O", 0.2565, 0.3851, 0.8512], ["Si", 0.3976, 0.3969, 0.8692], ["O", 0.8187, 0.3822, 0.7935], ["Si", 0.7223, 0.2521, 0.7699], ["O", 0.7838, 0.6082, 0.7551], ["Si", 0.0096, 0.7718, 0.9372], ["N", 0.5275, 0.5087, 0.6605], ["O", 0.6898, 0.4423, 0.707], ["Zr", 0.2844, 0.6065, 0.7592], ["N", 0.7236, 0.8899, 0.8996], ["O", 0.4186, 0.4008, 0.7986], ["O", 0.3383, 0.673, 0.6566], ["O", 0.2669, 0.061, 0.9028], ["Si", 0.5581, 0.0111, 0.8102], ["Si", 0.7914, 0.6036, 0.719], ["O", 0.8217, 0.6867, 0.6555], ["O", 0.6948, 0.6209, 0.9128], ["Zr", 0.3996, 0.0868, 0.871], ["Zr", 0.6887, 0.1799, 0.6959], ["O", 0.3288, 0.2722, 0.7203], ["O", 0.5496, 0.1402, 0.8284], ["N", 0.3207, 0.6761, 0.9615], ["N", 0.8467, 0.1728, 0.6632], ["O", 0.9937, 0.9072, 0.9253], ["O", 0.7957, 0.4231, 0.9176], ["O", 0.7579, 0.8354, 0.7713], ["O", 0.4837, 0.6753, 0.9133], ["O", 0.1442, 0.8209, 0.6562], ["Zr", 0.4206, 0.613, 0.8252], ["Zr", 0.1767, 0.1204, 0.9322], ["O", 0.4443, 0.73, 0.7284], ["O", 0.3732, 0.3727, 0.9061], ["O", 0.7143, 0.6963, 0.7062], ["O", 0.1448, 0.3121, 0.6577], ["Zr", 0.1538, 0.6631, 0.8785], ["Si", 0.1764, 0.2642, 0.7311], ["O", 0.1853, 0.3358, 0.9622], ["O", 0.0461, 0.1677, 0.9057], ["O", 0.0978, 0.0849, 0.8411]]}, "definitions": "The barrier for holes is the channel's valence edge less the insulator's, and that for electrons is the insulator's conduction edge less the channel's. By our own rule, the glass's valence edge passes over one filled level for every 20 anions, which in oxides usually puts it 0.2 to 0.7 eV under the highest, and with nitrogen can put it further. Its conduction edge passes over up to as many empty levels that are spread over fewer than ten atoms.", "run_times": ["r²SCAN and HSE06 on the channel's crystal (8 atoms): 8 s on 16 vCPUs (Intel Xeon).", "melt, quench and vibrations of the glass with PET-MAD, 6 runs (102 atoms): 2,587 to 2,703 s each on 4 vCPUs (AMD EPYC).", "r²SCAN relaxation of the glass in the DFT code, 6 runs (102 atoms): 166 to 780 s each on 16 vCPUs (AMD EPYC, Intel Xeon).", "levels of the glass in the DFT code, once with HSE06 and twice with dielectric-dependent PBE0, 6 runs (102 atoms): 200 to 334 s each on 16 vCPUs (AMD EPYC, Intel Xeon).", "melt and quench of the insulator on the channel with PET-MAD, 10 runs (281 atoms): 1,147 to 3,173 s each on 16 vCPUs (AMD EPYC).", "r²SCAN relaxation of the stack in the DFT code, 10 runs (377 atoms): 172 to 759 s each on 16 vCPUs (AMD EPYC, Intel Xeon)."]}